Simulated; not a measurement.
{"material": "amorphous In₉₂Sn₈ oxide", "family": "amorphous oxide semiconductors", "design": {"base": "In", "second": "Sn", "second_percent": 8, "third": null, "third_percent": 0, "fourth": null, "fourth_percent": 0}, "nominal_atomic_percent": {"In": 36.22, "O": 60.63, "Sn": 3.15}, "method": "One cell of this glass, which learned potentials quenched from the melt and DFT then relaxed. One cell's values scatter about the glass's. Springs kept the hot anions from pairing. So fast a quench leaves more disorder than a real glass has, and the composition may really crystallise or unmix. VASP then calculated the cells in r²SCAN+rVV10 at one k-point, without spin. A cell counts as relaxed if no force is over 0.15 eV/Å. A learned potential proposes how the ions follow a strain or a field, and directions in which it slides are pinned. That can leave one cell's modulus a fifth too high. The moduli are Voigt's averages, an upper bound. Neighbours are counted within 1.32 times the cation's usual distance to its three nearest anions, and their means are over the cations. The mean bond length averages each kind of bond's median. The formation energy is from the elements' crystals and molecules, whose runs had their own cutoff and k-meshes, with no correction. The electrons' responses are plain r²SCAN's. The spectrum is of independent electrons on a finer mesh, with the empty bands raised by HSE06's shift. Tauc's line is fitted where α is 30,000 to 200,000 per cm, and no gap is given where it ends well below the cells' lowest transitions. The index is at 633 nm, from ε∞ in a finite field, with that spectrum's dispersion.", "check_against_measurements": {"summary": "Against measurements on dense films and bulk glasses of oxides and oxynitrides, this method's mean error, and its root-mean-square error in a change, were: density 1% low and 5% (45 cases); Young's modulus 18% low and 21% (29 cases); index 1% high and 3% (34 cases); dielectric constant κ 3% low and 37% (76 cases); Tauc gap 13% low and 23% (31 cases, and 1 with no value). Over amorphous materials of all sorts, they were 1% high and 2% for 50 bond lengths, and 1% high and 13% for 53 coordination numbers. No formation energy or thermal conductivity was compared.", "properties": {"density": {"bar": "met", "least_change_taken_as_resolved": "12%"}, "Young's modulus": {"bar": "missed, with an error in a change of 21% (23% among films), against a bar of 11% and 64% for predicting no change", "least_change_taken_as_resolved": "26%"}, "refractive index": {"bar": "missed, with an error in a change of 4.1% among films, against a bar of 3.5% and 19% for predicting no change", "least_change_taken_as_resolved": "7%"}, "dielectric constant κ": {"bar": "missed, with an error in a change of 37% (45% among films), against a bar of 15% and 90% for predicting no change", "least_change_taken_as_resolved": "57%"}, "mean bond length": {"bar": "missed, with an error in a change of 2.7% among films, against a bar of 2% and 22% for predicting no change", "least_change_taken_as_resolved": "4%"}, "mean coordination number": {"bar": "missed, with an error in a change of 13% (15% among films), against a bar of 10% and 69% for predicting no change", "least_change_taken_as_resolved": "17%"}}}, "atoms_in_the_cell": {"In": 36, "O": 60, "Sn": 3}, "density_g_per_cm3": 6.905, "youngs_modulus_gpa": 120.038, "mean_coordination": 5.667, "mean_bond_length_angstrom": 2.171, "formation_energy_ev_per_atom": -1.778, "bulk_modulus_gpa": 116.276, "shear_modulus_gpa": 45.197, "failures": [], "structure_from_the_learned_potential": {"cubic_cell_side_angstrom": 10.962, "positions_angstrom": {"In": [[10.145, 4.509, 0.658], [5.995, 3.371, 7.407], [2.327, 10.23, 9.793], [6.733, 9.74, 2.353], [5.356, 3.742, 4.356], [0.236, 0.298, 7.011], [10.926, 7.917, 6.421], [8.177, 7.034, 1.581], [3.968, 4.95, 10.503], [0.105, 1.762, 2.12], [8.398, 1.425, 5.302], [10.263, 10.028, 0.374], [5.315, 7.211, 4.197], [4.123, 1.551, 1.783], [7.741, 9.337, 6.103], [8.09, 6.144, 6.743], [7.692, 2.116, 1.973], [2.767, 2.546, 7.508], [7.453, 9.662, 9.663], [2.874, 5.421, 5.716], [4.758, 7.31, 8.21], [2.754, 8.772, 5.595], [2.574, 4.779, 2.427], [0.011, 3.435, 5.683], [8.319, 4.554, 4.07], [1.581, 2.243, 10.483], [2.56, 9.706, 2.49], [0.108, 6.152, 3.913], [4.848, 7.888, 0.635], [10.016, 7.405, 9.352], [1.53, 7.465, 0.593], [2.552, 0.944, 4.571], [5.145, 10.622, 7.652], [5.363, 1.729, 10.023], [9.272, 2.053, 9.239], [5.487, 0.15, 4.529]], "O": [[3.534, 8.288, 3.692], [4.123, 5.36, 3.905], [1.489, 4.247, 7.041], [6.775, 0.288, 6.225], [10.042, 7.89, 4.529], [9.792, 1.867, 7.02], [4.645, 10.565, 2.629], [9.302, 2.523, 0.773], [0.314, 5.985, 10.535], [9.828, 0.187, 2.327], [0.264, 6.575, 7.924], [7.032, 6.078, 4.918], [6.259, 5.504, 7.71], [6.548, 0.412, 9.032], [4.368, 1.945, 3.989], [8.718, 5.891, 8.708], [8.82, 8.36, 10.732], [9.258, 10.949, 9.651], [0.521, 8.994, 1.926], [1.615, 0.965, 8.561], [9.519, 10.494, 5.357], [1.396, 1.796, 5.959], [5.496, 3.822, 9.759], [0.766, 0.547, 0.276], [3.406, 6.361, 0.933], [8.993, 8.105, 7.204], [9.449, 5.576, 2.569], [6.19, 7.452, 2.223], [6.39, 9.087, 4.523], [4.173, 3.814, 6.274], [2.136, 1.006, 2.561], [6.448, 8.815, 7.846], [1.413, 4.39, 4.291], [0.952, 3.464, 1.325], [0.629, 8.811, 10.068], [1.147, 6.232, 2.194], [3.832, 10.662, 5.819], [7.696, 3.261, 8.757], [6.073, 1.478, 0.956], [8.142, 5.329, 0.346], [1.184, 9.456, 7.019], [4.642, 1.767, 7.931], [6.842, 3.784, 2.867], [3.461, 1.053, 10.702], [1.526, 6.987, 5.363], [3.789, 3.58, 1.279], [2.606, 3.658, 9.409], [3.006, 6.186, 8.977], [10.854, 3.473, 9.599], [9.691, 2.676, 4.061], [9.715, 5.177, 5.567], [6.204, 9.45, 0.349], [4.162, 7.207, 6.198], [8.654, 8.889, 2.421], [5.645, 6.595, 10.083], [3.037, 9.042, 0.545], [7.073, 3.161, 5.59], [7.3, 0.673, 3.464], [1.32, 10.075, 4.312], [3.829, 9.301, 8.618]], "Sn": [[1.212, 5.119, 8.854], [10.295, 9.607, 3.545], [7.119, 5.113, 9.607]]}}, "structure_relaxed_by_dft": {"cubic_cell_side_angstrom": 10.943, "positions_angstrom": {"In": [[10.125, 4.503, 0.652], [5.989, 3.363, 7.386], [2.325, 10.206, 9.767], [6.721, 9.733, 2.332], [5.337, 3.738, 4.337], [0.222, 0.299, 7.024], [10.911, 7.915, 6.416], [8.156, 7.02, 1.577], [3.973, 4.93, 10.493], [0.099, 1.764, 2.131], [8.381, 1.421, 5.297], [10.243, 10.015, 0.37], [5.301, 7.202, 4.186], [4.116, 1.542, 1.783], [7.732, 9.312, 6.079], [8.081, 6.139, 6.735], [7.691, 2.108, 1.972], [2.768, 2.54, 7.495], [7.456, 9.63, 9.627], [2.864, 5.413, 5.71], [4.755, 7.294, 8.192], [2.75, 8.76, 5.591], [2.556, 4.768, 2.424], [0.004, 3.427, 5.687], [8.293, 4.545, 4.064], [1.583, 2.235, 10.469], [2.547, 9.699, 2.482], [0.093, 6.145, 3.912], [4.835, 7.875, 0.635], [10.005, 7.399, 9.333], [1.525, 7.452, 0.597], [2.54, 0.941, 4.572], [5.148, 10.606, 7.637], [5.364, 1.711, 10.007], [9.255, 2.055, 9.227], [5.477, 0.148, 4.522]], "O": [[3.519, 8.279, 3.679], [4.109, 5.357, 3.894], [1.486, 4.238, 7.03], [6.765, 0.285, 6.22], [10.004, 7.879, 4.536], [9.771, 1.882, 7.001], [4.634, 10.541, 2.619], [9.281, 2.516, 0.745], [0.314, 5.979, 10.517], [9.786, 0.194, 2.322], [0.27, 6.56, 7.902], [7.022, 6.083, 4.908], [6.243, 5.499, 7.691], [6.571, 0.414, 9.013], [4.36, 1.937, 3.991], [8.707, 5.89, 8.697], [8.809, 8.344, 10.725], [9.271, 10.925, 9.599], [0.512, 8.977, 1.927], [1.612, 0.968, 8.555], [9.501, 10.478, 5.35], [1.385, 1.785, 5.962], [5.506, 3.804, 9.765], [0.762, 0.548, 0.298], [3.391, 6.341, 0.929], [8.982, 8.109, 7.216], [9.425, 5.559, 2.564], [6.173, 7.432, 2.216], [6.378, 9.072, 4.509], [4.166, 3.807, 6.259], [2.125, 1.011, 2.563], [6.441, 8.784, 7.824], [1.402, 4.374, 4.286], [0.949, 3.463, 1.322], [0.63, 8.8, 10.047], [1.133, 6.228, 2.197], [3.824, 10.641, 5.814], [7.698, 3.272, 8.716], [6.071, 1.457, 0.963], [8.126, 5.315, 0.345], [1.192, 9.448, 7.029], [4.639, 1.757, 7.916], [6.819, 3.779, 2.846], [3.459, 1.037, 10.685], [1.521, 6.981, 5.351], [3.783, 3.564, 1.289], [2.614, 3.651, 9.399], [3.011, 6.172, 8.953], [10.845, 3.475, 9.573], [9.677, 2.666, 4.042], [9.691, 5.164, 5.563], [6.199, 9.43, 0.33], [4.158, 7.197, 6.182], [8.632, 8.87, 2.425], [5.642, 6.59, 10.067], [3.031, 9.026, 0.539], [7.067, 3.157, 5.565], [7.285, 0.676, 3.466], [1.301, 10.061, 4.312], [3.83, 9.282, 8.598]], "Sn": [[1.216, 5.109, 8.841], [10.267, 9.591, 3.539], [7.107, 5.107, 9.587]]}}, "run_times": ["melt and quench on the learned potential PET-MAD-S 1.6 (with VASP's single points, to correct its pressure), 5 runs (99 atoms): 3,275 to 10,967 s each on 16 vCPUs (AMD EPYC).", "r²SCAN+rVV10 relaxation in VASP, 6 runs (99 to 102 atoms): 576 to 3,316 s each on 16 vCPUs (AMD EPYC, Intel Xeon).", "r²SCAN response to a field in VASP, 4 runs (99 atoms): 2,724 to 3,618 s each on 16 vCPUs (AMD EPYC, Intel Xeon).", "r²SCAN+rVV10 force constants in VASP, 4 runs (99 atoms): 1,194 to 1,411 s each on 16 vCPUs (AMD EPYC).", "r²SCAN+rVV10 elastic constants in VASP, 6 runs (99 to 102 atoms): 1,351 to 2,676 s each on 16 vCPUs (AMD EPYC, Intel Xeon).", "HSE06 levels in VASP, 4 runs (99 atoms): 254 to 429 s each on 16 vCPUs (AMD EPYC).", "r²SCAN optical spectrum in VASP, 4 runs (99 atoms): 1,091 to 1,978 s each on 16 vCPUs (AMD EPYC, Intel Xeon).", "melt and quench on the learned potential PET-MAD-S 1.6 (102 atoms): 3,365 s on 16 vCPUs (AMD EPYC)."]}